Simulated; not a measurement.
{"material": "amorphous Ta₇₃Ge₂₀Ga₇ oxide", "family": "optical oxide films and glasses", "design": {"base": "Ta", "second": "Ge", "second_percent": 20, "third": "Ga", "third_percent": 7, "fourth": null, "fourth_percent": 0}, "nominal_atomic_percent": {"Ga": 2.1, "Ge": 6.01, "O": 69.97, "Ta": 21.92}, "method": "One cell of this glass, which learned potentials quenched from the melt and DFT then relaxed. One cell's values scatter about the glass's. Springs kept the hot anions from pairing. So fast a quench leaves more disorder than a real glass has, and the composition may really crystallise or unmix. VASP then calculated the cells in r²SCAN+rVV10 at one k-point, without spin. A cell counts as relaxed if no force is over 0.15 eV/Å. A learned potential proposes how the ions follow a strain or a field, and directions in which it slides are pinned. That can leave one cell's modulus a fifth too high. The moduli are Voigt's averages, an upper bound. Neighbours are counted within 1.32 times the cation's usual distance to its three nearest anions, and their means are over the cations. The mean bond length averages each kind of bond's median. The formation energy is from the elements' crystals and molecules, whose runs had their own cutoff and k-meshes, with no correction. The electrons' responses are plain r²SCAN's. The spectrum is of independent electrons on a finer mesh, with the empty bands raised by HSE06's shift. Tauc's line is fitted where α is 30,000 to 200,000 per cm, and no gap is given where it ends well below the cells' lowest transitions. The index is at 633 nm, from ε∞ in a finite field, with that spectrum's dispersion.", "check_against_measurements": {"summary": "Against measurements on dense films and bulk glasses of oxides and oxynitrides, this method's mean error, and its root-mean-square error in a change, were: density 1% low and 5% (45 cases); Young's modulus 18% low and 21% (29 cases); index 1% high and 3% (34 cases); dielectric constant κ 3% low and 37% (76 cases); Tauc gap 13% low and 23% (31 cases, and 1 with no value). Over amorphous materials of all sorts, they were 1% high and 2% for 50 bond lengths, and 1% high and 13% for 53 coordination numbers. No formation energy or thermal conductivity was compared.", "properties": {"density": {"bar": "met", "least_change_taken_as_resolved": "12%"}, "Young's modulus": {"bar": "missed, with an error in a change of 21% (23% among films), against a bar of 11% and 64% for predicting no change", "least_change_taken_as_resolved": "26%"}, "refractive index": {"bar": "missed, with an error in a change of 4.1% among films, against a bar of 3.5% and 19% for predicting no change", "least_change_taken_as_resolved": "7%"}, "dielectric constant κ": {"bar": "missed, with an error in a change of 37% (45% among films), against a bar of 15% and 90% for predicting no change", "least_change_taken_as_resolved": "57%"}, "Tauc gap": {"bar": "missed, with an error in a change of 23%, against a bar of 9% and 39% for predicting no change", "least_change_taken_as_resolved": "26%"}, "mean bond length": {"bar": "missed, with an error in a change of 2.7% among films, against a bar of 2% and 22% for predicting no change", "least_change_taken_as_resolved": "4%"}, "mean coordination number": {"bar": "missed, with an error in a change of 13% (15% among films), against a bar of 10% and 69% for predicting no change", "least_change_taken_as_resolved": "17%"}}}, "atoms_in_the_cell": {"Ga": 2, "Ge": 6, "O": 70, "Ta": 22}, "density_g_per_cm3": 6.069, "youngs_modulus_gpa": 68.626, "mean_coordination": 4.967, "mean_bond_length_angstrom": 1.897, "formation_energy_ev_per_atom": -2.723, "static_dielectric_constant": 13.18, "refractive_index": 1.929, "tauc_gap_ev": 4.947, "bulk_modulus_gpa": 50.968, "shear_modulus_gpa": 26.9, "electronic_dielectric_constant": 3.587, "hse06_gap_between_levels_at_gamma_ev": 4.748, "failures": [], "structure_from_the_learned_potential": {"cubic_cell_side_angstrom": 11.591, "positions_angstrom": {"Ga": [[0.444, 8.871, 11.112], [1.364, 5.586, 7.118]], "Ge": [[9.05, 2.574, 2.855], [6.508, 0.817, 7.535], [0.002, 7.625, 6.101], [6.478, 5.681, 5.052], [7.223, 5.694, 8.216], [6.827, 2.895, 9.754]], "O": [[3.058, 11.218, 2.966], [7.122, 7.174, 0.252], [8.849, 6.004, 8.786], [7.254, 4.652, 0.7], [6.764, 2.209, 6.522], [11.502, 0.356, 5.463], [1.861, 5.289, 11.225], [9.524, 7.018, 2.214], [0.01, 5.007, 3.685], [0.557, 4.091, 6.512], [10.347, 2.057, 3.895], [10.342, 7.161, 4.97], [9.964, 11.21, 8.235], [7.427, 2.355, 3.399], [4.586, 9.672, 4.921], [6.989, 8.971, 4.03], [2.513, 9.711, 7.214], [1.496, 2.595, 4.518], [3.208, 9.995, 0.719], [6.565, 0.213, 4.761], [11.386, 6.603, 7.608], [5.385, 6.828, 2.305], [7.771, 5.999, 3.925], [2.568, 0.043, 5.611], [5.417, 2.987, 10.739], [1.07, 7.543, 9.974], [9.484, 0.294, 10.677], [1.553, 6.885, 5.817], [2.606, 5.565, 8.461], [2.463, 2.827, 10.932], [9.623, 4.308, 5.062], [10.368, 7.987, 10.961], [11.043, 3.745, 0.439], [8.464, 8.965, 6.358], [3.748, 8.106, 9.538], [11.458, 4.956, 9.509], [4.399, 6.191, 11.089], [4.821, 0.406, 7.325], [5.219, 9.368, 7.549], [0.891, 0.241, 8.15], [11.525, 9.333, 6.393], [8.446, 3.185, 10.375], [9.293, 10.846, 4.428], [5.844, 4.084, 4.846], [7.484, 9.246, 9.216], [6.6, 4.116, 8.538], [8.704, 9.54, 0.719], [2.965, 2.466, 2.062], [0.053, 2.101, 9.92], [6.151, 6.859, 8.925], [5.43, 9.925, 10.615], [7.534, 11.081, 7.055], [9.297, 4.274, 2.376], [4.403, 0.887, 0.544], [6.849, 0.004, 0.855], [3.236, 8.315, 3.125], [9.484, 5.815, 11.263], [10.086, 8.406, 8.59], [4.356, 1.784, 4.35], [5.279, 6.93, 4.914], [8.905, 2.06, 1.166], [5.477, 9.545, 2.069], [4.712, 4.23, 1.343], [6.902, 1.25, 9.163], [0.63, 9.977, 3.554], [7.35, 5.922, 6.533], [0.946, 8.711, 1.212], [9.94, 11.471, 2.086], [0.372, 10.6, 10.57], [0.841, 0.867, 2.767]], "Ta": [[5.539, 8.629, 9.184], [8.844, 9.665, 8.037], [6.129, 2.175, 4.737], [7.712, 10.315, 5.104], [2.723, 6.524, 10.035], [11.498, 3.596, 4.839], [0.716, 3.778, 10.727], [8.881, 7.648, 0.62], [9.008, 4.085, 0.348], [5.176, 8.331, 3.591], [3.991, 10.51, 6.441], [9.655, 5.79, 3.86], [5.005, 10.668, 0.663], [3.974, 2.706, 0.41], [8.685, 11.479, 0.71], [11.129, 0.323, 9.592], [1.018, 10.909, 6.576], [2.185, 9.594, 2.332], [11.102, 11.494, 3.62], [10.477, 6.652, 9.405], [5.661, 5.8, 0.818], [2.611, 1.407, 3.516]]}}, "structure_relaxed_by_dft": {"cubic_cell_side_angstrom": 11.58, "positions_angstrom": {"Ga": [[0.468, 8.876, 11.098], [1.35, 5.573, 7.122]], "Ge": [[9.042, 2.575, 2.83], [6.513, 0.832, 7.506], [11.564, 7.626, 6.113], [6.476, 5.665, 5.042], [7.22, 5.692, 8.195], [6.82, 2.898, 9.746]], "O": [[3.103, 11.206, 2.95], [7.124, 7.168, 0.239], [8.842, 5.979, 8.781], [7.27, 4.636, 0.677], [6.833, 2.221, 6.502], [11.451, 0.402, 5.471], [1.88, 5.294, 11.234], [9.534, 7.004, 2.22], [0.001, 5.011, 3.698], [0.523, 4.076, 6.518], [10.352, 2.035, 3.847], [10.302, 7.15, 4.991], [9.961, 11.217, 8.202], [7.425, 2.346, 3.38], [4.594, 9.659, 4.909], [6.976, 8.932, 4.01], [2.5, 9.725, 7.161], [1.47, 2.582, 4.505], [3.178, 9.961, 0.718], [6.563, 0.201, 4.765], [11.369, 6.6, 7.617], [5.41, 6.798, 2.318], [7.757, 5.975, 3.899], [2.543, 0.077, 5.564], [5.431, 2.996, 10.762], [1.089, 7.537, 9.964], [9.459, 0.272, 10.65], [1.535, 6.884, 5.809], [2.619, 5.549, 8.451], [2.47, 2.815, 10.92], [9.584, 4.268, 5.03], [10.381, 7.977, 10.959], [11.052, 3.744, 0.456], [8.43, 8.928, 6.365], [3.754, 8.107, 9.556], [11.466, 4.96, 9.516], [4.424, 6.157, 11.067], [4.817, 0.477, 7.241], [5.195, 9.438, 7.562], [0.899, 0.254, 8.134], [11.475, 9.337, 6.423], [8.457, 3.183, 10.332], [9.289, 10.799, 4.42], [5.828, 4.071, 4.837], [7.479, 9.27, 9.23], [6.543, 4.138, 8.553], [8.719, 9.532, 0.725], [2.949, 2.48, 2.081], [0.032, 2.122, 9.907], [6.16, 6.886, 8.876], [5.404, 9.939, 10.619], [7.53, 11.067, 7.045], [9.291, 4.273, 2.359], [4.406, 0.902, 0.584], [6.839, 11.558, 0.894], [3.215, 8.292, 3.122], [9.482, 5.82, 11.246], [10.064, 8.397, 8.599], [4.362, 1.768, 4.34], [5.27, 6.914, 4.934], [8.888, 2.051, 1.14], [5.456, 9.491, 2.054], [4.742, 4.218, 1.394], [6.862, 1.248, 9.152], [0.656, 9.965, 3.662], [7.387, 5.889, 6.507], [0.876, 8.765, 1.251], [9.946, 11.46, 2.08], [0.377, 10.608, 10.554], [0.862, 0.814, 2.74]], "Ta": [[5.541, 8.654, 9.177], [8.836, 9.665, 8.031], [6.139, 2.168, 4.732], [7.7, 10.271, 5.097], [2.746, 6.514, 10.023], [11.457, 3.583, 4.841], [0.742, 3.777, 10.731], [8.886, 7.641, 0.622], [9.03, 4.066, 0.327], [5.155, 8.294, 3.584], [3.987, 10.539, 6.398], [9.648, 5.792, 3.843], [4.977, 10.66, 0.688], [3.976, 2.72, 0.441], [8.673, 11.472, 0.707], [11.12, 0.337, 9.571], [0.999, 10.912, 6.551], [2.167, 9.6, 2.357], [11.087, 11.485, 3.631], [10.462, 6.641, 9.417], [5.682, 5.777, 0.818], [2.613, 1.4, 3.537]]}}, "run_times": ["melt and quench on the learned potential PET-MAD-S 1.6 (with VASP's single points, to correct its pressure), 6 runs (100 atoms): 6,638 to 13,135 s each on 4 vCPUs (AMD EPYC).", "r²SCAN+rVV10 relaxation in VASP, 6 runs (100 atoms): 957 to 4,287 s each on 16 vCPUs (AMD EPYC, Intel Xeon).", "r²SCAN response to a field in VASP, 4 runs (100 atoms): 2,995 to 4,108 s each on 16 vCPUs (AMD EPYC).", "r²SCAN+rVV10 force constants in VASP, 4 runs (100 atoms): 1,320 to 1,857 s each on 16 vCPUs (AMD EPYC, Intel Xeon).", "r²SCAN+rVV10 elastic constants in VASP, 6 runs (100 atoms): 2,215 to 3,425 s each on 16 vCPUs (AMD EPYC).", "HSE06 levels in VASP, 4 runs (100 atoms): 255 to 386 s each on 16 vCPUs (AMD EPYC, Intel Xeon).", "r²SCAN optical spectrum in VASP, 4 runs (100 atoms): 781 to 1,255 s each on 16 vCPUs (AMD EPYC, Intel Xeon).", "r²SCAN response to a field in VASP (again, by damped steps, as the Born charges had missed their sum rule) (100 atoms): 5,802 s on 16 vCPUs (AMD EPYC)."]}